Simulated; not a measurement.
{"formula": "CaPd3Sb2", "space_group": "C2/m", "property": "relaxed structure and formation energy", "method": {"name": "r²SCAN", "program": "dft", "known_error": "On compounds other than oxides and halides in our tests, it missed measured formation enthalpies by 0.06 eV per atom and volumes by 1.6% on average. Its competing phases and elements may have used any of our builds. Put on one zero, their energies agreed within 0.13 meV per atom in nine of ten, but about one magnetic run in fifty ended in another state."}, "notes": ["A learned potential took the relaxation's first steps, and DFT finished it. No distortion of lower symmetry was looked for, except any that an order of spins or orbitals brings, so the crystal may be unstable against one.", "The values with spin–orbit coupling rest on a further run, with no atom moved. All the others leave it out.", "The hull is built from a list of measured and predicted phases of these elements, in the same method. Most of those were relaxed by a learned potential and then loosely by DFT, which in a few left the potential's cell as it was.", "In our tests the cohesive energies of 22 transition metals missed by 0.4 eV per atom on average, and a compound carries its elements' errors in proportion.", "The states at the Fermi level are averaged over about 0.1 eV.", "A label such as Pd1 counts that element's sites, in the structure's order.", "The formation energy is relative to fcc Ca, fcc Pd (ferromagnetic in r²SCAN, unlike the real metal; the moments lower that metal by about 10 meV per Pd atom) and rhombohedral Sb."], "structure": {"cell": {"a": 16.342, "b": 4.531, "c": 6.746, "beta": 104.02}, "sites": [["Ca", "4i", 0.1196, 0, 0.1597], ["Pd", "4i", 0.0701, 0, 0.6746], ["Pd", "4i", 0.3061, 0, 0.0924], ["Pd", "4i", 0.3617, 0, 0.5087], ["Sb", "4i", 0.232, 0, 0.6986], ["Sb", "4i", 0.4849, 0, 0.2218]], "relaxed_in": "r²SCAN", "before_relaxation": {"source": "a calculated one from the Alexandria database", "space_group": "C2/m", "cell": {"a": 16.409, "b": 4.581, "c": 6.76, "beta": 103.56}, "sites": [["Ca", "4i", 0.1202, 0, 0.1611], ["Pd", "4i", 0.0693, 0, 0.6755], ["Pd", "4i", 0.3073, 0, 0.0882], ["Pd", "4i", 0.3616, 0, 0.5075], ["Sb", "4i", 0.2308, 0, 0.6957], ["Sb", "4i", 0.4854, 0, 0.2214]]}}, "values": {"formation_energy_eV_per_atom": -0.706, "energy_above_hull_meV_per_atom": 38, "cohesive_energy_eV_per_atom": 3.95, "band_gap_eV": 0.0, "states_at_fermi_level_per_eV_per_atom": 0.41, "unenhanced_sommerfeld_coefficient_mJ_per_K2_per_mol_of_atoms": 0.97, "density_g_per_cm3": 8.26, "volume_Å3_per_atom": 20.19, "magnetic_order": "none", "formation_energy_with_spin_orbit_eV_per_atom": -0.699, "band_gap_with_spin_orbit_eV": 0.0, "states_at_fermi_level_with_spin_orbit_per_eV_per_atom": 0.41, "dimensions_of_bonding": 3, "is_polar": false, "nearest_neighbours_Å": {"Pd–Sb": 2.6, "Ca–Pd": 3.15}, "neighbours": {"Ca": "8 Pd at 3.15 to 3.75 Å, 8 Sb at 3.26 to 3.98 Å and 1 Ca at 3.98 Å", "Pd1": "3 Sb (2 at 2.60 and 1 at 2.61 Å), 5 Pd (1 at 2.86, 2 at 2.93 and 2 at 3.19 Å) and 2 Ca at 3.18 and 3.54 Å", "Pd2": "4 Sb (1 at 2.64, 2 at 2.82 and 1 at 2.84 Å), 5 Pd (1 at 2.73, 2 at 2.99 and 2 at 3.19 Å) and 3 Ca (1 at 3.19 and 2 at 3.24 Å)", "Pd3": "5 Sb at 2.72 to 3.11 Å, 3 Pd (1 at 2.73 and 2 at 2.93 Å) and 2 Ca at 3.15 Å", "Sb1": "7 Pd at 2.61 to 2.90 Å, 3 Ca (2 at 3.29 and 1 at 3.65 Å) and 2 Sb at 3.66 Å [1 more Ca at 3.98 Å]", "Sb2": "5 Pd at 2.60 to 3.11 Å, 1 Sb at 3.15 Å and 4 Ca (2 at 3.26 and 2 at 3.54 Å)"}, "lowest_mixture_of_other_formulas": [{"formula": "Ca3Pd6Sb5", "space_group": "Pmmn", "share_of_atoms": 0.636, "formation_energy_eV_per_atom": -0.815, "structure_is_from": "Alexandria"}, {"formula": "Ca2Pd7Sb4", "space_group": "Pmn2_1", "share_of_atoms": 0.197, "formation_energy_eV_per_atom": -0.711, "structure_is_by_analogy": true}, {"formula": "Pd8Sb3", "space_group": "R-3c", "share_of_atoms": 0.167, "formation_energy_eV_per_atom": -0.45, "structure_is_from": "the Materials Project"}], "energy_above_that_mixture_meV_per_atom": 28}, "notes_on_the_results": {"notes": ["The crystal lies 38 meV per atom above another structure of this formula, one from Alexandria in space group C2/m too but with its atoms arranged differently. That structure has a formation energy of −0.744 eV per atom and 20.7 Å³ per atom, and is listed with 18 atoms in its primitive cell. On its own mesh of k-points, that structure's gap is zero in r²SCAN.", "No lower state came from starting with parallel spins."]}, "run_times": {"relaxation_and_ground_state": ["The learned potential PET-MAD, first guess at the structure, which DFT may not use (12 atoms): 14 s on 4 vCPUs (Intel Xeon).", "r²SCAN single point, 2 runs (12 atoms): 34 s (162 k-points, light settings) and 39 s (48 k-points, spin-polarised) on 4 vCPUs (Intel Xeon).", "r²SCAN single point, 3 runs (12 atoms): from 16 s (162 k-points, spin-polarised, light settings) to 38 s (405 k-points) on 16 vCPUs (Intel Xeon), summing to 80 s.", "r²SCAN relaxation (12 atoms, 196 k-points, 8 steps): 42 s on 16 vCPUs (Intel Xeon).", "r²SCAN single point with band energies (12 atoms, 200 k-points, bands at 264 k-points): 32 s on 16 vCPUs (Intel Xeon).", "r²SCAN single point with density of states (12 atoms, 100 k-points, 800-point k-mesh for the density of states): 25 s on 16 vCPUs (Intel Xeon).", "r²SCAN+SOC single point with density of states (12 atoms, 100 k-points, 800-point k-mesh for the density of states): 1.7 min on 16 vCPUs (Intel Xeon).", "Together these used 81 vCPU-minutes."]}}